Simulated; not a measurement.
{"formula": "ZnBeSe2", "space_group": "I-42d", "property": "large polarons", "method": {"name": "r²SCAN, by Fröhlich's model and Feynman's solution of it, from the band masses, the Born charges and the vibrations at Γ", "program": "dft", "known_error": "In our tests on six simple semiconductors and halides, the electrons' coupling lay within 20% of the value that follows from measurements in five (listed by Devreese, arXiv:cond-mat/0004497) and was half of it in CuCl (whose measured phonon we took from memory), and holes, edges of d or f bands and compounds of Pb, Bi or Po weren't tested."}, "notes": ["Spin–orbit coupling is left out. Where an edge is made of the levels of Se, other than s levels, it can change that carrier's mass severalfold, and the other values change with the mass.", "Masses are in electron masses, at the polar phonons' energy from each band edge, and α is the Fröhlich coupling. The model leaves out short-range forces, which can trap a carrier whatever its α.", "The remaining notes are on the crystal's structure and ground state.", "The gap in r²SCAN is typically 20 to 30% too narrow, by our tests."], "structure": {"cell": {"a": 5.434, "c": 10.708}, "sites": [["Zn", "4a", 0, 0, 0], ["Be", "4b", 0, 0, 0.5], ["Se", "8d", 0.2813, 0.25, 0.125]], "relaxed_in": "r²SCAN", "starting_structure": "a calculated one, made by putting other elements into a structure from the Materials Project or the Crystallography Open Database and relaxing it with the learned potential PET-OMat"}, "values": {"electron_frohlich_coupling": 0.513, "electron_polaron_binding_meV": 21, "electron_polaron_mass_m_e": 0.33, "hole_frohlich_coupling": 0.816, "hole_polaron_binding_meV": 34, "hole_polaron_mass_m_e": 0.76, "mean_longitudinal_polar_phonon_meV": 41}, "ground_state": {"method": "r²SCAN", "program": "dft", "energy_above_hull_meV_per_atom": 10, "magnetic_order": "none"}, "notes_on_the_results": {"notes": ["ε∞ is 6.00 and ε₀ is 8.64, and 1/ε∞ − 1/ε₀, as a mean over directions, is 0.0510. The longitudinal polar modes that screen most lie between 18 and 64 meV. One mean stands for them only roughly.", "Electrons, at Γ: the conductivity mass is 0.30, and α uses ⟨√m⟩² = 0.28, over 2 bands. Summed over the polar modes, α is 0.51, and with a mean phonon of 41 meV the length √(ħ/2mω) is 18.2 Å. The polaron is bound by 21.0 meV, and its mass is 0.33. By direction and band, the masses run from about 0.22 to 0.73 or more, so one mass stands for them only roughly.", "Holes, at Γ: the conductivity mass is 0.65, and α uses ⟨√m⟩² = 0.72, over 3 bands. Summed over the polar modes, α is 0.82, and with a mean phonon of 41 meV the length √(ħ/2mω) is 11.4 Å. The polaron is bound by 33.5 meV, and its mass is 0.76. By direction and band, the masses run from about 0.16 to 2.4 or more, so one mass stands for them only roughly. The band is no ellipsoid, and by a rough estimate its warping could change the polaron's mass by a tenth to a fifth.", "Each band within 0.12 eV of an edge is calculated out to 0.4 Å⁻¹ from it, and interpolated smoothly between the calculated directions. The conductivity mass is from the carriers' mean squared speed in those bands, by Boltzmann's weights. Their kT is set to two fifths of the phonons' energy, so that a parabolic band's current would be carried at that energy.", "For the coupling and the range of masses, a band is taken as a parabola in each direction, which understates α and the polaron's mass where it flattens further out. Where it doesn't reach the phonons' energy, the parabola is fitted where it comes nearest to that, and is rough. In the coupling, a split-off band counts by its Boltzmann factor at 300 K, or is left out if it's over 0.04 eV away and flat in some direction. A polaron's mass is the conductivity mass times the factor that Feynman's whole solution gives for the ellipsoid that best fits its band."]}, "run_times": {"this_property": ["r²SCAN DFPT Γ-point phonons, permittivity and Born charges with their ground state (8 atoms, 75 k-points, 144-point k-mesh for the field's response in a reduced basis): 3.7 min on 16 vCPUs (Intel Xeon).", "r²SCAN single point with band energies, 2 runs (8 atoms, 75 k-points): 5 s (bands at 3 k-points) and 17 s (bands at 49 k-points) on 4 vCPUs.", "Together these used 61 vCPU-minutes."]}}